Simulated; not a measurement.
{"formula": "Ni6CuSb", "space_group": "P-6m2", "property": "orbital make-up of the electronic states", "method": {"name": "r²SCAN, with Löwdin's projections of the states", "program": "our DFT code", "known_error": "In our tests on 61 crystals, our DFT code and VASP agreed within 0.05 eV on a centre and 1 point on a share nine times in ten, but another choice of orbitals often changes a share by 10 to 60% of itself, and typically moves a centre by 0.1 eV, or by 0.3 for an early metal's d and 0.7 for a metal's p."}, "notes": ["Our DFT code projects the states on free atoms' orbitals, made orthogonal by Löwdin's method, and our own script averages over energy, so counts and shares are approximate.", "A shell's centre is the mean energy of the middle 80% of its filled states, over all its element's atoms, and its marks are the means around their 10% and 90% points. Its count includes its share of the bonds, so a formally empty shell has one too.", "Energies are from the Fermi level, and states are counted down to −12 eV, or −17 for Sb 5s and Sb 5p. A shell may have gaps between its marks, so its centre is a mean and needn't be a level. Weight in a distant band can pull a mark far out, and the centre too.", "Densities of states are of both spins, and are converged to about 5%, except beside narrow peaks and in dips. Those at the Fermi level are averaged over about 0.1 eV, so beside a steep edge they take in its tail.", "The rest of the states lies in shells that aren't named, such as most elements' outer s, or in no orbital, as between the atoms. Most metals' empty p shells aren't projected on, so their neighbours' counts and shares take in part of that weight.", "These states are calculated without spin–orbit coupling, which would split Sb 5p."], "caution": "The crystal's structure or ground state is in some doubt; see the notes after the results.", "values": {"filled_shells": {"Ni 3d": {"electrons_per_atom": 8.9, "centre_eV": -1.89, "lower_mark_eV": -3.8, "upper_mark_eV": -0.5}, "Cu 3d": {"electrons_per_atom": 9.8, "centre_eV": -2.63, "lower_mark_eV": -4.0, "upper_mark_eV": -1.0}, "Sb 5s": {"electrons_per_atom": 1.6, "centre_eV": -11.12, "lower_mark_eV": -12.3, "upper_mark_eV": -4.3}, "Sb 5p": {"electrons_per_atom": 3.6, "centre_eV": -5.5, "lower_mark_eV": -7.5, "upper_mark_eV": -2.4}}, "states_at_the_fermi_level_per_eV_per_atom": 0.8, "mean_states_per_eV_per_atom_in_ranges_from_the_fermi_level": {"−1.5 to 0 eV": 2.06, "−0.3 to 0 eV": 1.22, "0 to 0.3 eV": 0.68, "0 to 1.5 eV": 0.46}, "shares_at_the_fermi_level_percent": {"Ni 3d": 83, "Cu 3d": 4, "Sb 5p": 3, "Sb 5s": 1, "the rest": 10}, "states_at_the_fermi_level_per_eV_per_atom_of_its_element": {"Ni 3d": 0.88, "Cu 3d": 0.24, "Sb 5s": 0.048, "Sb 5p": 0.17}}, "structure": {"cell": {"a": 5.125, "c": 4.107}, "sites": [["Ni", "3j", 0.5082, 0.4918, 0], ["Ni", "3k", 0.8332, 0.1668, 0.5], ["Cu", "1a", 0, 0, 0], ["Sb", "1d", "1/3", "2/3", 0.5]], "relaxed_in": "r²SCAN", "starting_structure": "a calculated one from the Alexandria database"}, "ground_state": {"method": "r²SCAN", "program": "our DFT code", "energy_above_hull_meV_per_atom": 64, "magnetic_order": "antiferromagnetic", "kind_of_order_is_decided_in_this_method": false}, "notes_on_the_results": {"notes": ["Within 1.5 eV of the Fermi level the density of states, per eV and atom and averaged over about 0.1 eV, is highest (2.76) at −0.95 eV. Within 1.5 eV of the Fermi level it is lowest (0.30) at the upper end of that range.", "The remaining notes are on the crystal's structure and ground state.", "The magnetic order is undecided, since the lowest states are too close to rank with confidence. DFT often gives a metal weak moments that the real one lacks, so this one's may not be real.", "In its magnetic order, a distortion strains the crystal by up to 0.3% and shifts atoms by up to 0.01 Å, which is averaged out in the structure that is given."]}, "run_times": {"this_property": ["Our DFT code, r²SCAN single point with density of states (16 atoms, 252 k-points, 1,664-point k-mesh for the density of states, spin-polarised): 3.2 min on 16 vCPUs (AMD EPYC)."]}}